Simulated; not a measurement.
{"formula": "CsZn5Cl11", "space_group": "C2/m", "property": "spin–orbit splittings at the band edges", "method": {"name": "r²SCAN with spin–orbit coupling", "program": "dft", "known_error": "In our tests on 11 semiconductors with no atom heavier than tellurium, r²SCAN's split-off energies were typically 5% under the measured ones (in Carrier and Wei, arXiv:cond-mat/0403409), while its gaps are usually too narrow, and its spin splittings have had only one test against measurement (Sakano et al., arXiv:1205.3005)."}, "notes": ["The bands, and so the gap, were made self-consistent with spin–orbit coupling, with no atom moved.", "The crystal has an inversion, which with time reversal keeps every level twofold, so no band's spins are split.", "Coordinates of k are in the reciprocal axes of the conventional cell.", "The remaining notes are on the crystal's structure and ground state.", "The gap of a halide in r²SCAN+rVV10 is typically 25 to 35% too narrow, by our tests."], "caution": "The crystal's structure or ground state is in some doubt; see the notes after the results.", "structure": {"cell": {"a": 9.888, "b": 13.13, "c": 7.382, "beta": 118.8}, "sites": [["Cs", "2a", 0, 0, 0], ["Zn", "2b", 0, 0.5, 0], ["Zn", "8j", 0.2328, 0.1418, 0.6203], ["Cl", "2c", 0, 0, 0.5], ["Cl", "4i", 0.3742, 0, 0.5945], ["Cl", "8j", 0.0768, 0.22, 0.3229], ["Cl", "8j", 0.1907, 0.3738, 0.04]], "relaxed_in": "r²SCAN+rVV10", "starting_structure": "a guess, made by putting other elements into another crystal's structure, and relaxing or resizing it with learned potentials"}, "values": {"r²SCAN_gap_without_the_coupling_eV": 4.46, "r²SCAN_gap_with_the_coupling_eV": 4.46, "valence_top_at": "near k = (0.83, 0, −0.29)", "conduction_bottom_at": "Γ", "valence_spin_splitting_meV": 0, "valence_spin_splitting_coefficient_α_eV_Å": 0, "conduction_spin_splitting_meV": 0, "conduction_spin_splitting_coefficient_α_eV_Å": 0}, "ground_state": {"method": "r²SCAN+rVV10", "program": "dft", "energy_above_hull_meV_per_atom": 63, "magnetic_order": "none"}, "notes_on_the_results": {"notes": ["Without the coupling, neither edge is a threefold level that lies clear of the other bands, so no split-off energy is given.", "The remaining notes are on the crystal's structure and ground state.", "The crystal's strongest bonds, judged by their lengths, formed layers before its relaxation, and now form a three-dimensional network."]}, "run_times": {"this_property": ["r²SCAN single point (17 atoms, 3×3×3 k-mesh): 6 s on 4 vCPUs (AMD EPYC).", "r²SCAN single point (17 atoms, 100 k-points): 5 s on 16 vCPUs (AMD EPYC).", "r²SCAN single point with band energies (17 atoms, 3×3×3 k-mesh, bands at 78 k-points): 7 s on 16 vCPUs (AMD EPYC).", "r²SCAN single point with band energies (17 atoms, 3×3×3 k-mesh, bands at 20 k-points): 11 s on 4 vCPUs (AMD EPYC).", "r²SCAN+SOC single point with band energies (17 atoms, 3×3×3 k-mesh, with a search for the band edges over many further k-points): 11 s on 16 vCPUs (AMD EPYC).", "Together these used 7.3 vCPU-minutes."]}}